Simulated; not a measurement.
{"formula": "LaPdAuSn2", "space_group": "P2_1/m", "property": "electric field gradients and quadrupole couplings", "method": {"name": "r²SCAN", "program": "our DFT code", "known_error": "These runs use's own PAW data, which differ from the ground state's."}, "notes": ["The gradients are for atoms at rest. Vzz is the tensor's principal value of largest size. A coupling is the size of eQVzz/h, for the isotope's tabulated quadrupole moment Q (Stone, IAEA, INDC(NDS)-0833, 2021). A site's number counts its element's sites in the structure's order.", "Spin–orbit coupling is left out, which can move the gradients at and beside Au and Sn. In our tests it moved some heavy elements' by next to nothing, and Bi's in Bi₂Se₃ by over half."], "caution": "Some of these results are doubtful; see the notes after them.", "structure": {"cell": {"a": 4.645, "b": 4.607, "c": 11.096, "beta": 91.4}, "sites": [["La", "2e", 0.2416, 0.25, 0.2334], ["Pd", "2e", 0.7878, 0.25, 0.0005], ["Au", "2e", 0.2302, 0.25, 0.6432], ["Sn", "2e", 0.2785, 0.25, 0.8834], ["Sn", "2e", 0.7347, 0.25, 0.5001]], "relaxed_in": "r²SCAN", "starting_structure": "a calculated one from the Open Quantum Materials Database"}, "values": {"sites": {"La": {"Vzz_1e21_V_per_m2": 3.43, "asymmetry": 0.08, "isotope": "139La", "quadrupole_coupling_size_MHz": 17.1, "highest_NQR_line_MHz": 3.66}, "Pd": {"Vzz_1e21_V_per_m2": -1.04, "asymmetry": 0.58, "isotope": "105Pd", "quadrupole_coupling_size_MHz": 16.6, "highest_NQR_line_MHz": 4.7}, "Au": {"Vzz_1e21_V_per_m2": -3.88, "asymmetry": 0.04, "Vzz_axis": "at 14° to its shortest bond (to Sn)", "isotope": "197Au", "quadrupole_coupling_size_MHz": 51.3, "highest_NQR_line_MHz": 25.6}, "Sn1": {"Vzz_1e21_V_per_m2": 6.43, "asymmetry": 0.1}, "Sn2": {"Vzz_1e21_V_per_m2": -12.9, "asymmetry": 0.14}}}, "ground_state": {"method": "r²SCAN", "program": "our DFT code", "energy_above_hull_meV_per_atom": 34, "magnetic_order": "none"}, "notes_on_the_results": {"notes": ["By Löwdin's projections in our DFT code, Au's d orbitals hold 9.61 electrons, and dxy + dx²−y² − (dxz + dyz)/2 − dz² is +0.01, with z along the axis of Vzz. These counts move charge from anions to cations, so they compare only between sites with like neighbours, and to about 0.03 electron. A positive imbalance makes Vzz more positive, but uneven p orbitals, which aren't counted, often outweigh it.", "The gradient at Pd is what is left of large parts that cancel. In our repeats of gradients over 0.3 × 10²¹ V/m² that passed our other checks, our DFT code's and VASP's sizes differed by over a quarter at 3 of 36 sites of Pd.", "The gradient at Au is less sure than the known error says. Those of linear gold(I) were 11 to 38% too small, and those of square-planar gold(III) up to 1.9 mm/s off, most of all where the measured one is near zero.", "At La, Pd, Sn1 and Sn2, a coarser mesh of k-points may change the gradient by up to a quarter, or by 0.04 × 10²¹ V/m² where it is small.", "The remaining notes are on the crystal's structure and ground state.", "The crystal lies 34 meV per atom above another structure of this formula, one from OQMD in space group P2_1/m too but with its atoms arranged differently."]}, "run_times": {"this_property": ["Our DFT code, r²SCAN single point with electric field gradients (10 atoms, 1,620 k-points): 2.1 min on 16 vCPUs (Intel Xeon).", "Our DFT code, r²SCAN single point with electric field gradients on a coarser k-mesh as a check (10 atoms, 784 k-points): 2.9 min on 4 vCPUs (Intel Xeon).", "Our DFT code, r²SCAN single point (10 atoms, 384 k-points): 29 s on 16 vCPUs (Intel Xeon).", "Together these used 52 vCPU-minutes."]}}